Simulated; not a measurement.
{"formula": "TeSeO", "space_group": "P2_1/m", "property": "relaxed structure and formation energy", "method": {"name": "r²SCAN+rVV10", "program": "our DFT code", "known_error": "On crystals of molecules or chains in our tests, it missed measured formation enthalpies by 0.07 eV per atom and volumes by 3% on average. Its competing phases and elements may have used any of our builds. Put on one zero, their energies agreed within 0.13 meV per atom in nine of ten, but about one magnetic run in fifty ended in another state."}, "notes": ["A learned potential took the relaxation's first steps, and DFT finished it. No distortion of lower symmetry was looked for, except any that an order of spins or orbitals brings, so the crystal may be unstable against one.", "The values with spin–orbit coupling rest on a further run, with no atom moved. All the others leave it out. In our tests on six compounds, our DFT code and VASP differed by 0.01 eV per atom on average in the coupling's effect on the formation energy.", "The hull is built from a list of measured and predicted phases of these elements, in the same method. Most of those were relaxed by a learned potential and then loosely by DFT, which in a few left the potential's cell as it was.", "Our list of phases has no other structure of this formula, so none was compared.", "The gap in r²SCAN+rVV10 is typically 20 to 30% too narrow, by our tests."], "structure": {"cell": {"a": 4.264, "b": 3.704, "c": 7.868, "beta": 96.28}, "sites": [["Te", "2e", 0.0633, 0.25, 0.3232], ["Se", "2e", 0.2778, 0.25, 0.8499], ["O", "2e", 0.7828, 0.25, 0.4998]], "relaxed_in": "r²SCAN+rVV10", "before_relaxation": {"source": "a calculated one from the Alexandria database", "space_group": "P2_1/m", "cell": {"a": 4.529, "b": 3.708, "c": 8.714, "beta": 101.45}, "sites": [["Te", "2e", 0.0486, 0.25, 0.3392], ["Se", "2e", 0.2754, 0.25, 0.8363], ["O", "2e", 0.7836, 0.25, 0.4906]]}}, "values": {"formation_energy_eV_per_atom": -0.486, "energy_above_hull_meV_per_atom": 82, "cohesive_energy_eV_per_atom": 3.17, "band_gap_eV": 1.51, "gap_is_direct": false, "least_direct_gap_eV": 1.65, "density_g_per_cm3": 5.98, "volume_Å3_per_atom": 20.59, "magnetic_order": "none", "formation_energy_with_spin_orbit_eV_per_atom": -0.472, "band_gap_with_spin_orbit_eV": 1.43, "least_direct_gap_with_spin_orbit_eV": 1.56, "dimensions_of_bonding": 1, "is_polar": false, "nearest_neighbours_Å": {"Te–O": 1.93, "Te–Se": 2.64}, "neighbours": {"Te": "3 O (1 at 1.93 and 2 at 2.37 Å) and 2 Se at 2.64 Å", "Se": "2 Te at 2.64 Å (89° apart)", "O": "3 Te (1 at 1.93 and 2 at 2.37 Å)"}, "lowest_mixture_of_other_formulas": [{"formula": "TeO2", "space_group": "P4_32_12", "share_of_atoms": 0.5, "formation_energy_eV_per_atom": -1.121, "structure_is_from": "the Materials Project"}, {"formula": "TeSe2", "space_group": "C2", "share_of_atoms": 0.5, "formation_energy_eV_per_atom": -0.014, "structure_is_from": "the Materials Project"}], "energy_above_that_mixture_meV_per_atom": 82}, "notes_on_the_results": {"notes": ["Through its 2 Se and 3 O, Te shares edges with 4 Te.", "The strongest bonds, judged by their lengths, form chains, and the shortest contact between those is O–O at 3.04 Å.", "The formation energy is relative to trigonal Te, trigonal Se and O₂ molecules.", "No moments survive from a start with parallel spins.", "The band gap is indirect, from a point near k = (0.38, 0, −0.04) to a point near k = (0.29, 0, 0.25). At their nearest, the two edges' k-points lie 0.25 Å⁻¹ apart. The least direct gap lies at a point near k = (0.35, 0, 0.13). Here k is in the reciprocal axes of the conventional cell."]}, "run_times": {"relaxation_and_ground_state": ["The learned potential PET-MAD, first guess at the structure, which DFT may not use (6 atoms): 12 s on 4 vCPUs (AMD EPYC).", "Our DFT code, r²SCAN+rVV10 single point, 2 runs (6 atoms): 5 s (48 k-points) and 7 s (64 k-points, spin-polarised) on 4 vCPUs (AMD EPYC).", "Our DFT code, r²SCAN+rVV10 relaxation (6 atoms, 64 k-points, 9 steps): 13 s on 4 vCPUs (AMD EPYC).", "Our DFT code, r²SCAN+rVV10 relaxation (6 atoms, 320 k-points, 6 steps): 10 s on 16 vCPUs (AMD EPYC).", "Our DFT code, r²SCAN+rVV10 single point with band energies, 5 runs (6 atoms, 72 k-points): from 6 s (bands at 40 k-points) to 13 s (bands at 155 k-points) on 4 vCPUs (AMD EPYC), summing to 38 s.", "Our DFT code, r²SCAN+rVV10+SOC single point with band energies (6 atoms, 48 k-points, bands at 16 k-points): 6 s on 16 vCPUs (AMD EPYC).", "Together these used 9.3 vCPU-minutes."]}}